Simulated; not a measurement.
{"material": "amorphous SiO₂/largely crystalline HfO₂ with an oxide layer of 50% B and 50% Lu", "family": "dipole layers between amorphous silica and largely crystalline hafnia", "design": {"dopant": "B", "codopant": "Lu", "share": 50}, "added_cations_1e14_per_cm2": {"B": 3.63, "Lu": 3.63}, "method": "Learned potentials made this structure. NEP89 quenched the two films, and PET-MAD relaxed them, and then, with every mass set to 25 u, melted the middle of the stack at 5000 K, held it at 3200 K for 4.5 ps, cooled it to 1400 K in 9 ps and then to 100 K, and relaxed it. r²SCAN at 500 eV (PAW, Γ point, dipole correction) then relaxed it for up to 12 steps, towards 0.12 eV/Å. Atoms tagged 0 stayed where the potentials put them, and those tagged 2 moved as one body. The undoped stacks' and crystalline oxides' values were calculated beforehand in the DFT code, with the same PAW files. A threshold shift is the vacuum step of a blank, which is the same stack with a layer of HfO₂, less this stack's.", "check_against_measurements": "This method missed its check: for six elements, differences between mean shifts were 0.32 V off, where 0.25 was allowed and predicting no change gives 0.44. That supports a large change's direction, and not its size. The other quantities are unchecked. No measured shift was compared for B. No measured shift was compared for Lu.", "limits": "There is no silicon channel, gate metal or fixed charge, and the layer was put at the interface by hand. The potentials have no explicit long-range electrostatics. PET-MAD's energies favour large dipoles more than r²SCAN's do, so it probably exaggerates differences between layers. The slab's free faces can set its gap. The melt's height is fixed by an assumed volume for each oxide, which the added thickness mostly repeats.", "note": "This is one small glass. Its step scatters from glass to glass by 0.6 to 1.2 V, depending on the layer, so only the mean of many is a prediction. A state's shares are as the DFT code divides it among the atoms, and another division would give other shares.", "zero_of_the_shifts": "The blank only adds HfO₂ to HfO₂, which should shift nothing, yet its vacuum step lies 0.26 ± 0.05 V from that of the stack with no layer, for an unknown cause. So the zero of these shifts is unsure by about that much, and those from the blank were mostly more negative than the measured ones. This layer's mean shift is negative from the blank and positive from the stack with no layer, so the calculation doesn't show which way it moves a threshold.", "threshold_shift_of_all_cells_V": {"mean": -0.141, "standard_error": 0.079, "cells": 125, "mean_from_the_stack_with_no_layer": 0.133}, "r2SCAN": {"vacuum_step_hafnia_less_silica_eV": -1.545, "slab_gap_eV": 3.941, "highest_filled_state_shares": {"O": 0.85, "Si": 0.01, "Hf": 0.01, "Lu": 0.13, "B": 0.0}, "lowest_empty_state_shares": {"O": 0.44, "Si": 0.0, "Hf": 0.54, "Lu": 0.01, "B": 0.01}, "threshold_shift_V": -0.378, "largest_force_left_eV_per_angstrom": 0.105, "dopants": {"B": {"effective_coordination_number": 3.17, "oxygen_bond_angstrom": 1.402, "share_of_its_oxygens_on_Si": 0.0, "share_of_its_oxygens_on_Hf": 0.83}, "Lu": {"effective_coordination_number": 4.66, "oxygen_bond_angstrom": 2.171, "share_of_its_oxygens_on_Si": 0.35, "share_of_its_oxygens_on_Hf": 0.7}}, "Si_O_Si_bridges": 43, "oxygens_on_one_Si": 10, "O_O_bonds": 0}, "structure_from_the_learned_potentials": {"cell_angstrom": [10.5, 10.5, 29.0], "elements": "O O O O O Si O Si O O O O Si O Si O Si O Si O O O O Si O Si Si Si O Si O O O Si O Si Si O Si Si O O Si O O Si O Si O O O O O O O Si Si O O O O Si O O O O O O Si O O Si O O O O Hf O Hf Hf Hf Hf O O O O O O O Hf O O O O O O Hf O Hf Hf O O O O O O Hf O O O O Hf O Hf O O O Hf O Hf O O O O Hf O O O O O Hf Hf Hf O O Hf Hf O O Hf O Hf Hf Hf Lu O O O O Lu B Lu O O O O O B O O B Lu B O", "tags": "11101000101010011001111111101001000111111101001000110011101000000100001011211122222121222121112122121111212211212121222222112212221211111211211211111111111111111111", "positions_angstrom": [[4.212, 1.846, 10.528], [2.484, 7.71, 10.065], [3.551, 3.616, 12.272], [7.817, 4.798, 8.197], [8.651, 5.794, 14.548], [1.522, 1.25, 6.446], [5.402, 3.393, 7.94], [4.64, 0.647, 6.577], [7.023, 9.992, 13.062], [2.52, 8.545, 5.626], [4.241, 4.691, 9.986], [1.077, 5.396, 6.927], [4.434, 0.473, 9.683], [9.558, 6.74, 8.158], [8.636, 4.002, 7.041], [9.491, 0.879, 9.393], [2.386, 7.54, 11.661], [3.071, 0.876, 6.332], [10.462, 2.067, 8.799], [3.222, 1.053, 12.955], [0.824, 7.346, 12.097], [7.566, 6.63, 10.028], [5.674, 2.029, 12.852], [7.482, 4.834, 13.898], [8.634, 1.324, 11.91], [10.133, 8.392, 12.409], [3.082, 9.981, 13.537], [1.106, 8.886, 6.343], [8.201, 3.384, 13.74], [4.436, 5.568, 5.945], [0.708, 10.421, 5.883], [0.429, 2.824, 10.136], [4.964, 9.688, 5.944], [10.241, 6.297, 6.739], [1.336, 2.779, 5.84], [6.54, 9.486, 11.574], [3.226, 4.842, 11.248], [7.778, 9.739, 10.545], [4.193, 2.118, 12.148], [9.056, 0.214, 10.801], [3.318, 6.265, 12.055], [9.61, 5.09, 10.192], [2.011, 4.146, 6.473], [10.184, 9.675, 11.422], [1.316, 8.785, 7.97], [4.153, 4.334, 8.425], [0.17, 4.195, 12.484], [5.995, 3.208, 6.416], [0.04, 7.7, 5.961], [4.352, 5.691, 7.566], [8.709, 7.534, 12.313], [7.044, 5.509, 12.477], [7.597, 3.036, 6.31], [9.241, 5.176, 6.071], [3.013, 10.217, 9.512], [0.318, 4.257, 10.901], [7.391, 6.825, 11.605], [9.753, 3.099, 7.782], [2.826, 8.917, 12.37], [5.626, 4.54, 5.551], [3.855, 8.33, 7.865], [4.02, 8.399, 6.235], [4.667, 7.1, 5.499], [5.421, 1.825, 5.812], [1.115, 1.322, 7.991], [5.29, 10.111, 10.771], [2.792, 3.655, 7.826], [5.012, 0.698, 8.161], [2.661, 8.774, 8.887], [3.067, 4.83, 5.431], [1.766, 4.91, 10.57], [8.626, 5.834, 9.127], [10.387, 0.475, 17.439], [1.359, 8.925, 17.618], [2.256, 2.164, 23.568], [6.495, 1.514, 15.685], [5.737, 3.774, 16.548], [9.509, 8.737, 19.357], [7.506, 8.561, 23.141], [2.254, 5.975, 22.046], [0.505, 8.562, 23.143], [0.506, 3.311, 23.143], [7.506, 7.088, 21.753], [0.62, 2.896, 18.253], [0.505, 9.813, 21.559], [5.814, 0.438, 19.886], [0.506, 1.84, 21.753], [5.756, 7.416, 23.567], [0.506, 4.563, 21.56], [2.053, 2.997, 16.736], [9.253, 9.855, 23.514], [7.116, 8.262, 18.614], [9.252, 5.936, 19.855], [7.089, 3.199, 18.046], [9.254, 2.164, 23.567], [7.629, 5.886, 17.752], [4.006, 8.561, 23.144], [7.504, 1.839, 21.753], [7.556, 9.931, 19.467], [5.755, 5.975, 22.045], [9.361, 8.299, 16.377], [9.453, 0.751, 14.933], [5.344, 0.356, 17.338], [6.21, 7.905, 11.793], [2.255, 7.415, 23.569], [9.198, 2.792, 16.192], [5.754, 0.726, 22.042], [9.255, 7.414, 23.568], [4.89, 5.216, 17.551], [2.22, 0.455, 19.861], [4.003, 4.561, 21.562], [0.47, 4.655, 19.359], [7.505, 9.812, 21.557], [3.915, 4.756, 19.361], [4.003, 9.811, 21.56], [3.726, 8.499, 17.93], [2.253, 9.856, 23.517], [2.254, 0.726, 22.044], [0.506, 7.089, 21.754], [9.255, 0.726, 22.042], [5.755, 2.165, 23.568], [5.754, 4.607, 23.519], [4.083, 2.817, 19.029], [2.208, 5.65, 20.016], [7.505, 3.311, 23.143], [4.005, 1.839, 21.754], [9.165, 3.495, 19.576], [4.005, 7.088, 21.757], [7.503, 4.562, 21.56], [2.252, 4.606, 23.52], [7.528, 4.722, 19.374], [9.256, 5.976, 22.044], [9.066, 7.237, 18.089], [6.392, 7.865, 15.719], [5.718, 5.601, 19.927], [0.497, 10.081, 19.18], [3.981, 0.845, 18.953], [9.255, 4.604, 23.516], [6.259, 4.679, 14.926], [9.116, 2.124, 18.132], [5.756, 9.857, 23.516], [7.471, 1.452, 13.501], [0.231, 9.725, 15.762], [4.005, 3.311, 23.144], [4.225, 0.846, 15.605], [9.262, 0.722, 19.801], [1.31, 4.902, 15.827], [2.35, 6.9, 16.818], [1.914, 10.073, 14.707], [10.291, 4.332, 14.458], [6.562, 0.806, 16.889], [8.06, 7.921, 14.646], [10.081, 8.795, 13.977], [3.988, 3.025, 15.92], [2.309, 4.687, 17.889], [0.764, 2.328, 15.244], [2.824, 1.124, 17.235], [1.567, 5.729, 16.988], [4.425, 9.736, 14.345], [7.676, 0.568, 17.644], [9.962, 1.895, 15.491], [5.567, 7.34, 17.444], [2.516, 8.096, 17.494], [0.274, 5.985, 17.776]]}, "structure_after_r2SCAN": {"cell_angstrom": [10.5, 10.5, 29.0], "elements": "O O O O O Si O Si O O O O Si O Si O Si O Si O O O O Si O Si Si Si O Si O O O Si O Si Si O Si Si O O Si O O Si O Si O O O O O O O Si Si O O O O Si O O O O O O Si O O Si O O O O Hf O Hf Hf Hf Hf O O O O O O O Hf O O O O O O Hf O Hf Hf O O O O O O Hf O O O O Hf O Hf O O O Hf O Hf O O O O Hf O O O O O Hf Hf Hf O O Hf Hf O O Hf O Hf Hf Hf Lu O O O O Lu B Lu O O O O O B O O B Lu B O", "tags": "11101000101010011001111111101001000111111101001000110011101000000100001011211122222121222121112122121111212211212121222222112212221211111211211211111111111111111111", "positions_angstrom": [[4.05, 1.974, 10.369], [2.47, 7.707, 10.05], [3.426, 3.685, 12.211], [7.817, 4.798, 8.197], [8.34, 6.056, 14.324], [1.522, 1.25, 6.446], [5.402, 3.393, 7.94], [4.64, 0.647, 6.577], [6.964, 10.099, 13.019], [2.52, 8.545, 5.626], [4.197, 4.762, 9.975], [1.077, 5.396, 6.927], [4.348, 0.556, 9.64], [9.558, 6.74, 8.158], [8.636, 4.002, 7.041], [9.415, 0.927, 9.302], [2.279, 7.575, 11.636], [3.071, 0.876, 6.332], [10.462, 2.067, 8.799], [3.067, 1.142, 12.76], [0.696, 7.408, 12.004], [7.539, 6.759, 9.861], [5.54, 2.107, 12.667], [7.225, 5.057, 13.655], [8.517, 1.435, 11.787], [10.031, 8.498, 12.272], [2.937, 10.102, 13.408], [1.106, 8.886, 6.343], [7.958, 3.616, 13.513], [4.436, 5.568, 5.945], [0.708, 10.421, 5.883], [0.424, 2.816, 10.139], [4.964, 9.688, 5.944], [10.241, 6.297, 6.739], [1.336, 2.779, 5.84], [6.452, 9.636, 11.523], [3.14, 4.918, 11.201], [7.659, 9.856, 10.463], [4.059, 2.205, 11.994], [8.956, 0.305, 10.709], [3.195, 6.307, 12.064], [9.535, 5.088, 10.226], [2.011, 4.146, 6.473], [10.104, 9.77, 11.28], [1.316, 8.785, 7.97], [4.153, 4.334, 8.425], [0.143, 4.195, 12.439], [5.995, 3.208, 6.416], [0.04, 7.7, 5.961], [4.352, 5.691, 7.566], [8.597, 7.676, 12.134], [6.86, 5.64, 12.187], [7.597, 3.036, 6.31], [9.241, 5.176, 6.071], [2.972, 10.229, 9.495], [0.283, 4.261, 10.866], [7.282, 6.983, 11.412], [9.753, 3.099, 7.782], [2.688, 8.963, 12.326], [5.626, 4.54, 5.551], [3.855, 8.33, 7.865], [4.02, 8.399, 6.235], [4.667, 7.1, 5.499], [5.421, 1.825, 5.812], [1.115, 1.322, 7.991], [5.187, 10.308, 10.812], [2.792, 3.655, 7.826], [5.012, 0.698, 8.161], [2.661, 8.774, 8.887], [3.067, 4.83, 5.431], [1.69, 4.975, 10.495], [8.626, 5.834, 9.127], [10.129, 0.861, 17.181], [1.076, 9.282, 17.397], [1.98, 2.64, 23.269], [6.242, 1.848, 15.433], [5.435, 4.121, 16.273], [9.213, 9.184, 19.094], [7.229, 9.038, 22.842], [1.978, 6.451, 21.746], [0.229, 9.039, 22.844], [0.23, 3.787, 22.844], [7.23, 7.564, 21.454], [0.36, 3.294, 18.026], [0.228, 10.289, 21.259], [5.567, 0.914, 19.616], [0.23, 2.316, 21.454], [5.48, 7.892, 23.268], [0.23, 5.039, 21.261], [1.812, 3.354, 16.538], [8.977, 10.332, 23.215], [6.842, 8.684, 18.349], [8.974, 6.381, 19.575], [6.816, 3.603, 17.766], [8.978, 2.64, 23.268], [7.355, 6.298, 17.479], [3.73, 9.037, 22.845], [7.228, 2.315, 21.454], [7.296, 10.352, 19.187], [5.478, 6.451, 21.746], [9.052, 8.712, 16.141], [9.228, 1.052, 14.685], [5.079, 0.734, 17.111], [6.108, 8.054, 11.666], [1.979, 7.891, 23.27], [8.998, 3.121, 15.907], [5.478, 1.202, 21.743], [8.979, 7.89, 23.269], [4.611, 5.593, 17.246], [1.937, 0.918, 19.595], [3.727, 5.037, 21.263], [0.2, 5.092, 19.075], [7.228, 10.288, 21.258], [3.632, 5.199, 19.065], [3.727, 10.287, 21.26], [3.434, 8.807, 17.674], [1.976, 10.332, 23.218], [1.978, 1.202, 21.744], [0.229, 7.565, 21.455], [8.979, 1.203, 21.743], [5.479, 2.642, 23.268], [5.478, 5.083, 23.22], [3.777, 3.251, 18.718], [1.934, 6.13, 19.718], [7.229, 3.787, 22.844], [3.729, 2.315, 21.455], [8.894, 3.948, 19.271], [3.729, 7.564, 21.458], [7.227, 5.038, 21.261], [1.976, 5.082, 23.221], [7.242, 5.139, 19.082], [8.979, 6.452, 21.745], [8.771, 7.663, 17.84], [6.154, 8.134, 15.48], [5.436, 6.065, 19.616], [0.236, 10.498, 18.92], [3.719, 1.265, 18.714], [8.978, 5.081, 23.217], [5.951, 4.932, 14.612], [8.856, 2.533, 17.87], [5.479, 10.333, 23.217], [7.36, 1.656, 13.366], [0.019, 10.028, 15.546], [3.729, 3.787, 22.845], [3.928, 1.165, 15.362], [8.997, 1.172, 19.525], [1.048, 5.235, 15.578], [2.013, 7.291, 16.484], [1.756, 10.298, 14.552], [10.008, 4.623, 14.3], [6.297, 1.177, 16.646], [7.791, 8.263, 14.388], [9.963, 8.974, 13.811], [3.711, 3.347, 15.673], [2.025, 5.103, 17.628], [0.582, 2.578, 15.056], [2.552, 1.463, 17.013], [1.267, 6.109, 16.699], [4.273, 9.947, 14.245], [7.42, 0.972, 17.39], [9.776, 2.18, 15.26], [5.31, 7.696, 17.21], [2.224, 8.442, 17.221], [-0.032, 6.372, 17.472]]}, "run_times": ["melt and quench of 2 cells with the learned potential PET-MAD, 64 runs (164 atoms): 3,859 to 5,714 s each on 4 vCPUs (AMD EPYC, Intel Xeon).", "r²SCAN relaxation, 127 runs (164 atoms): 118 to 786 s each on 16 vCPUs (AMD EPYC, Intel Xeon).", "HSE06 single point, 4 runs (164 atoms): 453 to 815 s each on 16 vCPUs (AMD EPYC, Intel Xeon)."]}